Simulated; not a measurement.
{"formula": "MgCdSi2As4", "space_group": "I-4", "property": "surface energy and band edges", "of": {"face": "(0 0 1)", "terminations": ["half a plane of As, with CdSi at 1.38 Å beneath it as cut", "half a plane of As, with MgSi at 1.33 Å beneath it as cut"]}, "method": {"name": "r²SCAN on a slab, with HSE06 for the band edges that are marked so", "program": "dft", "known_error": "In our tests on ten faces, ionisation energies were on average 0.4 eV off in HSE06 and 0.8 in r²SCAN, and up to 1.1 and 1.7 too low (MgO), and seven faces' affinities 0.3 and 0.4 eV off on average, and up to 0.9 and 1.2; the surface energy is untested."}, "notes": ["The band edges are the crystal's own, and leave out the face's states in the gap, which either side may hold.", "The cut leaves half of one plane on each side, and a face that ends in a whole plane can have very different values.", "The cut breaks 5.7 Si–As (2.36 Å), 2.9 Cd–As (2.66 Å) and 2.9 Mg–As (2.61 Å) bonds per nm², for the two new faces together.", "The slab's two sides differ, so its energy and stress are their means, and any pair of numbers is in the order of the terminations.", "The slab is bare and stoichiometric. A learned potential (PET-OMat) chose its cut and starting positions, from which r²SCAN relaxed it, with its middle held. A reconstruction may have been missed.", "The remaining notes are on the crystal's structure and ground state.", "The gap in r²SCAN is typically 20 to 30% too narrow, by our tests."], "caution": "Some of these results are doubtful; see the notes after them.", "values": {"mean_surface_energy_J_per_m2": 0.94, "ionisation_energy_eV": [5.52, 5.54], "electron_affinity_eV": [3.94, 3.96], "ionisation_energy_hse06_eV": [5.7, 5.73], "electron_affinity_hse06_eV": [3.82, 3.85], "filled_surface_states_above_valence_top_eV": 0.29, "empty_surface_states_below_conduction_bottom_eV": 0.56, "mean_tensile_surface_stress_averaged_over_directions_N_per_m": 1.2, "outer_atoms_move_out_from_slab_middle_A": [{"As": 0.13}, {"As": 0.16}]}, "structure": {"cell": {"a": 5.913, "c": 10.823}, "sites": [["Mg", "2a", 0, 0, 0], ["Cd", "2c", 0, 0.5, 0.25], ["Si", "2b", 0, 0, 0.5], ["Si", "2d", 0, 0.5, 0.75], ["As", "8g", 0.2114, 0.2535, 0.6229]], "relaxed_in": "r²SCAN", "starting_structure": "a calculated one from the Open Quantum Materials Database", "slab": {"atoms": 64, "thickness_A": 21.6, "surface_cell": {"a": 5.91, "b": 11.83, "gamma": 90.0}}}, "ground_state": {"method": "r²SCAN", "program": "dft", "energy_above_hull_meV_per_atom": 0, "magnetic_order": "none"}, "notes_on_the_results": {"notes": ["Relaxing forms new As–As bonds of 2.55 Å.", "It moves Si atoms by up to 1.2 Å, so the values are of a face that has rearranged, and may no longer end as it was cut.", "Another cut of this face gives 0.91 J/m², as the mean of its two sides.", "Another cut of this face, which the learned potential puts about as low or lower, wasn't calculated to the end or failed a check."]}, "run_times": {"this_property": ["The learned potential PET-OMat, first guess at the structure, which DFT may not use (8 atoms): 9 s on 4 vCPUs (AMD EPYC).", "The learned potential PET-OMat, screening and relaxations of candidate slabs, 3 runs (at most 128 atoms): from 55 s (1 face) to 3.8 min (14 faces) on 16 vCPUs (Intel Xeon), summing to 5.6 min.", "r²SCAN single point, 28 runs: from 15 s (48 atoms, 4 k-points, cell with vacuum) to 3.0 min (64 atoms, 40 k-points, cell with vacuum) on 16 vCPUs (AMD EPYC), summing to 27 min.", "r²SCAN single point, 7 runs: from 10 s (8 atoms, 54 k-points) to 41 s (24 atoms, 9 k-points, cell with vacuum) on 4 vCPUs (AMD EPYC), summing to 2.6 min.", "r²SCAN relaxation in a fixed cell, 11 runs (cell with vacuum): from 25 s (24 atoms, 9 k-points, 5 steps) to 6.9 min (64 atoms, 24 k-points, 16 steps) on 16 vCPUs (AMD EPYC), summing to 19 min.", "r²SCAN single point with band energies, 4 runs (cell with vacuum): from 43 s (40 atoms, 9 k-points, bands at 20 k-points) to 2.7 min (64 atoms, 15 k-points, bands at 22 k-points) on 16 vCPUs (AMD EPYC), summing to 7.3 min.", "r²SCAN single point with band energies (8 atoms, 4×4×4 k-mesh, bands at 1 k-point): 7 s on 4 vCPUs (AMD EPYC).", "HSE06 single point with band energies (8 atoms, 4×4×4 k-mesh, bands at 4 k-points): 26 s on 16 vCPUs (AMD EPYC).", "HSE06 single point, 5 runs (cell with vacuum): from 2.9 min (24 atoms, 4 k-points) to 53 min (48 atoms, 6 k-points) on 16 vCPUs (AMD EPYC), summing to 2.9 h.", "Together these used 63 vCPU-hours.", "These runs were for 7 cuts of its faces together."]}}